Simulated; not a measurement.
{"formula": "EuAuAs", "space_group": "P6_3/mmc", "property": "electric field gradients and quadrupole couplings", "method": {"name": "r²SCAN", "program": "dft", "known_error": "These runs use the DFT code's usual PAW data, as the ground state did."}, "notes": ["The gradients are for atoms at rest. Vzz is the tensor's principal value of largest size. A coupling is the size of eQVzz/h, for the isotope's tabulated quadrupole moment Q (Stone, IAEA, INDC(NDS)-0833, 2021).", "Spin–orbit coupling is left out, which can move the gradients at and beside Eu and Au. In our tests it moved some heavy elements' by next to nothing, and Bi's in Bi₂Se₃ by over half.", "We haven't compared a gradient at Eu with measurement, so the known error doesn't cover it.", "The gradients are those of the magnetic state, whose order, uneven filling of the orbitals or slight distortion can give a site a gradient or an asymmetry that the structure's symmetry forbids. Where it makes a site's atoms differ, the largest is given. An NQR line leaves out the hyperfine field of that order, which would split it.", "The remaining notes are on the crystal's structure and ground state.", "r²SCAN puts Eu's filled 4f levels too high, which narrows the gap of a compound of divalent Eu or closes it, and its volume can be 5% too small.", "r²SCAN can choose the wrong magnetic order in a metal."], "caution": "Some of these results are doubtful; see the notes after them.", "structure": {"cell": {"a": 4.46, "c": 8.241}, "sites": [["Eu", "2a", 0, 0, 0], ["Au", "2c", "1/3", "2/3", 0.25], ["As", "2d", "1/3", "2/3", 0.75]], "relaxed_in": "r²SCAN", "starting_structure": "a calculated one from the Materials Project"}, "values": {"sites": {"Eu": {"Vzz_1e21_V_per_m2": -0.41, "asymmetry": 0.0, "isotope": "151Eu", "quadrupole_coupling_size_MHz": 9.02, "highest_NQR_line_MHz": 2.71}, "Au": {"Vzz_1e21_V_per_m2": 39.1, "asymmetry": 0.0, "Vzz_axis": "along c", "isotope": "197Au", "quadrupole_coupling_size_MHz": 518, "highest_NQR_line_MHz": 259}, "As": {"Vzz_1e21_V_per_m2": -16.7, "asymmetry": 0.0, "isotope": "75As", "quadrupole_coupling_size_MHz": 126, "highest_NQR_line_MHz": 62.9}}}, "ground_state": {"method": "r²SCAN", "program": "dft", "energy_above_hull_meV_per_atom": 0, "magnetic_order": "ferromagnetic"}, "notes_on_the_results": {"notes": ["By Löwdin's projections in the DFT code, Au's d orbitals hold 9.62 electrons, and dxy + dx²−y² − (dxz + dyz)/2 − dz² is −0.06, with z along the axis of Vzz. These counts move charge from anions to cations, so they compare only between sites with like neighbours, and to about 0.03 electron. A positive imbalance makes Vzz more positive, but uneven p orbitals, which aren't counted, often outweigh it.", "The gradient at Au is less sure than the known error says. Those of linear gold(I) were 11 to 38% too small, and those of square-planar gold(III) up to 1.9 mm/s off, most of all where the measured one is near zero.", "At Eu and As, a coarser mesh of k-points may change the gradient by up to a quarter, or by 0.04 × 10²¹ V/m² where it is small."]}, "run_times": {"this_property": ["r²SCAN single point with electric field gradients (6 atoms, 3,240 k-points, spin-polarised): 2.1 min on 4 vCPUs (Intel Xeon).", "r²SCAN single point with electric field gradients on a coarser k-mesh as a check (6 atoms, 1,568 k-points, spin-polarised): 55 s on 4 vCPUs (Intel Xeon).", "r²SCAN single point (6 atoms, 726 k-points, spin-polarised): 58 s on 4 vCPUs (AMD EPYC).", "Together these used 16 vCPU-minutes."]}}